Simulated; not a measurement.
{"formula": "Ca2PdPt3Sn4", "space_group": "P-4m2", "property": "Mössbauer parameters", "of": {"nucleus": "119Sn"}, "method": {"name": "r²SCAN", "program": "dft", "known_error": "In our tests its isomer shifts missed 27 measured ones by 0.12 mm/s on average, and its splittings were typically a quarter off, and too large for tin(II)."}, "notes": ["The parameters are for atoms at rest. Velocities are for the γ ray of 23.87 keV. The splitting has the sign of eQVzz, for the excited level's tabulated quadrupole moment Q of −132 mb (Stone, IAEA, INDC(NDS)-0833, 2021). A site's number counts its element's sites in the structure's order.", "The isomer shift is against CaSnO₃ or SnO₂, from the density at the nucleus by a straight line that is fitted to the measured shifts of 27 sites. How well it ranks similar crystals hasn't been tested.", "Spin–orbit coupling is left out, which can move the gradients at and beside Pt and Sn. In our tests it moved some heavy elements' by next to nothing, and Bi's in Bi₂Se₃ by over half."], "structure": {"cell": {"a": 4.567, "c": 10.709}, "sites": [["Ca", "2g", 0, 0.5, 0.2421], ["Pd", "1a", 0, 0, 0], ["Pt", "1b", 0.5, 0.5, 0], ["Pt", "2g", 0, 0.5, 0.6307], ["Sn", "1c", 0.5, 0.5, 0.5], ["Sn", "1d", 0, 0, 0.5], ["Sn", "2g", 0, 0.5, 0.8743]], "relaxed_in": "r²SCAN", "starting_structure": "a calculated one from the Alexandria database"}, "values": {"sites": {"Sn1": {"isomer_shift_mm_per_s": 1.64, "quadrupole_splitting_mm_per_s": 0.73, "Vzz_1e21_V_per_m2": -8.78, "asymmetry": 0, "Vzz_axis": "along c"}, "Sn2": {"isomer_shift_mm_per_s": 1.63, "quadrupole_splitting_mm_per_s": 0.73, "Vzz_1e21_V_per_m2": -8.82, "asymmetry": 0, "Vzz_axis": "along c"}, "Sn3": {"isomer_shift_mm_per_s": 1.68, "quadrupole_splitting_mm_per_s": -0.33, "Vzz_1e21_V_per_m2": 3.68, "asymmetry": 0.66, "Vzz_axis": "at right angles to c"}}, "mean_isomer_shift_mm_per_s": 1.65}, "ground_state": {"method": "r²SCAN", "program": "dft", "energy_above_hull_meV_per_atom": 36, "magnetic_order": "none"}, "notes_on_the_results": {"notes": ["By Löwdin's projections, Sn1's valence shell holds 1.41 s and 2.81 p electrons, of which the p orbital along the axis of Vzz holds 1.07 electrons, and the two across it 0.87 each on average; Sn2's valence shell holds 1.40 s and 2.81 p electrons, of which the p orbital along the axis of Vzz holds 1.08 electrons, and the two across it 0.87 each on average; Sn3's valence shell holds 1.43 s and 2.92 p electrons, of which the p orbital along the axis of Vzz holds 0.97 electrons, and the two across it 0.98 each on average. These counts move charge from anions to cations, so they compare only between sites with like neighbours, and to about 0.03 electron. In our tests such counts followed large changes of a gradient, but not always those of about 10%. In a few test crystals an s electron was worth about +3.6 mm/s of shift, and a p electron −0.4."]}, "run_times": {"this_property": ["r²SCAN single point with electric field gradients (10 atoms, 1,800 k-points): 39 s on 16 vCPUs (Intel Xeon).", "r²SCAN single point with electric field gradients (10 atoms, 784 k-points): 96 s on 4 vCPUs (Intel Xeon).", "r²SCAN single point (10 atoms, 384 k-points): 59 s on 4 vCPUs (Intel Xeon).", "Together these used 21 vCPU-minutes."]}}